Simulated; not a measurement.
{"formula": "C12H17ClO3", "space_group": "P-1", "property": "effective masses", "method": {"name": "r²SCAN+rVV10 without spin–orbit coupling or phonons, as the bare bands' conductivity masses, averaged over each edge's carriers at 300 K", "program": "The DFT code and BoltzTraP2 26.3.1"}, "notes": ["A carrier's mass is the harmonic mean over directions.", "The distance to the next band is the least at one k-point, among the states within 0.1 eV of the edge.", "A density-of-states mass gives the effective density of states at 300 K, and can lie under the conductivity mass where a band isn't parabolic.", "Values are capped at 50 mₑ. A heavier mass is only rough, and the interpolation's noise can make it far too light.", "Coordinates of k are in the reciprocal axes of the conventional cell.", "The remaining notes are on the crystal's structure and ground state.", "In a crystal of molecules, the gap in r²SCAN+rVV10 was typically 35 to 45% narrower than by G₀W₀ in our tests."], "structure": {"cell": {"a": 7.285, "b": 8.315, "c": 10.743, "alpha": 112.79, "beta": 89.68, "gamma": 110.12}, "sites": [["C", "2i", 0.0496, 0.1481, 0.1965], ["C", "2i", 0.085, 0.8472, 0.1632], ["C", "2i", 0.1228, 0.2269, 0.8043], ["C", "2i", 0.1335, 0.2092, 0.6586], ["C", "2i", 0.1438, 0.908, 0.7482], ["C", "2i", 0.1842, 0.0609, 0.228], ["C", "2i", 0.2175, 0.4397, 0.8936], ["C", "2i", 0.2573, 0.1255, 0.8202], ["C", "2i", 0.2754, 0.8083, 0.7653], ["C", "2i", 0.3062, 0.6668, 0.6385], ["C", "2i", 0.3274, 0.1887, 0.6181], ["C", "2i", 0.4272, 0.182, 0.7401], ["H", "2i", 0.0249, 0.1136, 0.088], ["H", "2i", 0.0783, 0.7957, 0.0523], ["H", "2i", 0.1066, 0.8688, 0.6391], ["H", "2i", 0.1217, 0.5074, 0.8763], ["H", "2i", 0.1743, 0.7852, 0.1967], ["H", "2i", 0.1655, 0.5479, 0.5935], ["H", "2i", 0.2171, 0.1135, 0.339], ["H", "2i", 0.2299, 0.4612, 1.0005], ["H", "2i", 0.2908, 0.0593, 0.5252], ["H", "2i", 0.3226, 0.1044, 0.1886], ["H", "2i", 0.3447, 0.7252, 0.5623], ["H", "2i", 0.3645, 0.5074, 0.8732], ["H", "2i", 0.3814, 0.1052, 0.9707], ["H", "2i", 0.4187, 0.6186, 0.66], ["H", "2i", 0.4145, 0.3048, 0.5923], ["H", "2i", 0.466, 0.68, 0.1934], ["H", "2i", 0.5051, 0.0846, 0.7098], ["O", "2i", 0.01, 0.2153, 0.5872], ["O", "2i", 0.3184, 0.1858, 0.96], ["O", "2i", 0.3527, 0.8456, 0.8787], ["Cl", "2i", 0.1728, 0.4037, 0.2725]], "relaxed_in": "r²SCAN+rVV10", "starting_structure": "a measured one from the Crystallography Open Database"}, "values": {"electron_mass_mₑ": 18, "electron_masses_by_direction_mₑ": {"at 3° from [011]": 8.9, "at 21° from [110]": 27, "at 19° from a": "over 50"}, "electron_density_of_states_mass_mₑ": 12, "effective_density_of_conduction_states_at_300_K_per_cm3": 1e+21, "conduction_bottom_at": "near k = (−0.19, 0.31, 0.17)", "distance_to_the_next_conduction_band_eV": 0.0, "hole_mass_mₑ": 30, "hole_masses_by_direction_mₑ": {"along [101]": 20, "at 22° from [10−1]": 28, "at 5° from the normal to the ac plane": "over 50"}, "hole_density_of_states_mass_mₑ": 19, "effective_density_of_valence_states_at_300_K_per_cm3": 2.1e+21, "valence_top_at": "near k = (0.33, 0.13, −0.17)", "distance_to_the_next_valence_band_eV": 0.0}, "ground_state": {"method": "r²SCAN+rVV10", "program": "dft", "energy_above_hull_meV_per_atom": 150, "magnetic_order": "none"}, "notes_on_the_results": {"notes": ["Electrons, whose edge lies at a point near k = (−0.19, 0.31, 0.17): 8.90 mₑ at 3° from [011], 27.4 at 21° from [110] and 58 at 19° from a, with a harmonic mean of 18.1. Their density-of-states mass, with all bands and valleys, is 12.0 mₑ. At the edge's own wavevector, the next band lies 0.12 eV higher. Among the states within 0.1 eV of the edge, that vertical distance falls to zero.", "Holes, whose edge lies at a point near k = (0.33, 0.13, −0.17): 19.8 mₑ along [101], 27.8 at 22° from [10−1] and 75 at 5° from the normal to the ac plane, with a harmonic mean of 30.0. Their density-of-states mass, with all bands and valleys, is 19.2 mₑ. At the edge's own wavevector, the next band lies 0.06 eV lower. Among the states within 0.1 eV of the edge, that vertical distance falls to zero.", "The remaining notes are on the crystal's structure and ground state.", "Its volume ends 6% smaller than in the measured structure from which it began. The calculation leaves out thermal and zero-point expansion."], "on_the_method": {"known_error": "We have no test on crystals of molecules or on bands as narrow as its electrons' and holes', whose masses depend strongly on the functional, and whose real carriers often hop as small polarons."}}, "run_times": {"this_property": ["r²SCAN+rVV10 single point with band energies, 5 runs (66 atoms, 24 k-points): from 10 s (bands at 2 k-points) to 69 s (bands at 301 k-points) on 16 vCPUs (Intel Xeon), summing to 3.0 min.", "BoltzTraP2, band interpolation and Boltzmann transport (66 atoms, 8 bands, 312 irreducible k-points): 3 s on 4 vCPUs (Intel Xeon).", "Together these used 49 vCPU-minutes."]}}